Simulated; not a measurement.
{"formula": "TaNbSn4", "space_group": "I4/mcm", "property": "orbital make-up of the electronic states", "method": {"name": "r²SCAN, with Löwdin's projections of the states", "program": "our DFT code", "known_error": "In our tests on 61 crystals, our DFT code and VASP agreed within 0.05 eV on a centre and 1 point on a share nine times in ten, but another choice of orbitals often changes a share by 10 to 60% of itself, and typically moves a centre by 0.1 eV, or by 0.3 for an early metal's d and 0.7 for a metal's p."}, "notes": ["Our DFT code projects the states on free atoms' orbitals, made orthogonal by Löwdin's method, and our own script averages over energy, so counts and shares are approximate.", "A shell's centre is the mean energy of the middle 80% of its filled states, over all its element's atoms, and its marks are the means around their 10% and 90% points. Its count includes its share of the bonds, so a formally empty shell has one too.", "Energies are from the Fermi level, and states are counted down to −17 eV. A shell may have gaps between its marks, so its centre is a mean and needn't be a level. Weight in a distant band can pull a mark far out, and the centre too.", "Densities of states are of both spins, and are converged to about 5%, except beside narrow peaks and in dips. Those at the Fermi level are averaged over about 0.1 eV, so beside a steep edge they take in its tail.", "The rest of the states lies in shells that aren't named, such as most elements' outer s, or in no orbital, as between the atoms. Most metals' empty p shells aren't projected on, so their neighbours' counts and shares take in part of that weight.", "These states are calculated without spin–orbit coupling, which would split Sn 5p and Ta 5d.", "The remaining notes are on the crystal's structure and ground state.", "r²SCAN puts grey tin, the reference for Sn, about 0.1 eV per atom too far below white tin, the metal (against the real difference in Mehl et al., arXiv:2010.07168). So a metal's formation energy can be about 0.1 eV too high for each Sn atom, as our fit to measured intermetallics also finds, with a wide scatter. That changes its energy above the hull only where elemental Sn is a competing phase."], "caution": "The crystal's structure or ground state is in some doubt; see the notes after the results.", "structure": {"cell": {"a": 6.903, "c": 11.412}, "sites": [["Ta", "4c", 0, 0, 0], ["Nb", "4a", 0, 0, 0.25], ["Sn", "16l", 0.1549, 0.6549, 0.1301]], "relaxed_in": "r²SCAN", "starting_structure": "a calculated one from the Alexandria database"}, "values": {"filled_shells": {"Ta 5d": {"electrons_per_atom": 4.0, "centre_eV": -2.01, "lower_mark_eV": -5.5, "upper_mark_eV": -0.4}, "Nb 4d": {"electrons_per_atom": 4.5, "centre_eV": -2.01, "lower_mark_eV": -5.4, "upper_mark_eV": -0.5}, "Sn 5s": {"electrons_per_atom": 1.4, "centre_eV": -7.23, "lower_mark_eV": -9.8, "upper_mark_eV": -2.9}, "Sn 5p": {"electrons_per_atom": 2.6, "centre_eV": -2.94, "lower_mark_eV": -7.5, "upper_mark_eV": -0.7}}, "states_at_the_fermi_level_per_eV_per_atom": 0.43, "mean_states_per_eV_per_atom_in_ranges_from_the_fermi_level": {"−1.5 to 0 eV": 0.76, "−0.3 to 0 eV": 0.48, "0 to 0.3 eV": 0.43, "0 to 1.5 eV": 0.51}, "shares_at_the_fermi_level_percent": {"Ta 5d": 35, "Sn 5p": 34, "Nb 4d": 23, "Sn 5s": 4, "the rest": 4}, "states_at_the_fermi_level_per_eV_per_atom_of_its_element": {"Ta 5d": 0.9, "Nb 4d": 0.6, "Sn 5s": 0.025, "Sn 5p": 0.22}}, "ground_state": {"method": "r²SCAN", "program": "our DFT code", "energy_above_hull_meV_per_atom": 98, "magnetic_order": "ferromagnetic"}, "notes_on_the_results": {"notes": ["Within 1.5 eV of the Fermi level the density of states, per eV and atom and averaged over about 0.1 eV, is highest (1.09) at −1.40 eV. It stays above half of that from −2.08 to −0.28 eV, which reaches beyond those 1.5 eV. Within 1.5 eV of the Fermi level it is lowest (0.42) at +0.10 eV.", "The remaining notes are on the crystal's structure and ground state.", "DFT often gives a metal weak moments that the real one lacks, so this one's may not be real."]}, "run_times": {"this_property": ["Our DFT code, r²SCAN single point with density of states (12 atoms, 6×6×6 k-mesh, 12×12×12 k-mesh for the density of states, spin-polarised): 47 s on 16 vCPUs (AMD EPYC)."]}}